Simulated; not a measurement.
{"formula": "AlCr5S8", "space_group": "F-43m", "property": "Bader charges", "method": {"name": "r²SCAN, with Bader's analysis of the density", "program": "our DFT code", "known_error": "In our tests on over 100 crystals, our DFT code's and VASP's mean charges of an element differed by 0.01 e in the median, and by about 0.3 e at most, in perchlorates, where our DFT code's match a calculation with all the electrons."}, "notes": ["Sites are numbered by element in the order of the structure's list, and are given only where an element's atoms differ by 0.05 e or more.", "A Bader charge is not an oxidation state: in a salt it's usually smaller, and in an alloy it also counts how the atoms share the space.", "Our own script averages the atoms' charges, and gives any maximum of the density on a bond between two like atoms of a non-metal or metalloid to those atoms.", "The remaining notes are on the crystal's structure and ground state.", "r²SCAN can choose the wrong magnetic order, or give one to a crystal that really has none."], "caution": "The crystal's structure or ground state is in some doubt; see the notes after the results.", "structure": {"cell": {"a": 10.056}, "sites": [["Al", "4a", 0, 0, 0], ["Cr", "4c", 0.25, 0.25, 0.25], ["Cr", "16e", 0.6222, 0.6222, 0.6222], ["S", "16e", 0.3853, 0.3853, 0.3853], ["S", "16e", 0.8683, 0.8683, 0.8683]], "relaxed_in": "r²SCAN", "starting_structure": "a calculated one from the Open Quantum Materials Database"}, "values": {"mean_charges_e": {"Al": 2.33, "Cr": 1.34, "S": -1.13}, "charges_of_unlike_sites_e": {"Cr1": 1.12, "Cr2": 1.39, "S1": -1.0, "S2": -1.25}, "mean_basin_volumes_Å3": {"Al": 5.7, "Cr": 10.8, "S": 24.3}}, "ground_state": {"method": "r²SCAN", "program": "our DFT code", "energy_above_hull_meV_per_atom": 0, "magnetic_order": "ferromagnetic"}, "notes_on_the_results": {"notes": ["The remaining notes are on the crystal's structure and ground state.", "Without a U, the gap in r²SCAN of a compound with moments on an open d shell can be several times too narrow."]}, "run_times": {"this_property": ["Our DFT code, r²SCAN single point with Bader charges (14 atoms, 6×6×6 k-mesh, spin-polarised): 42 s on 4 vCPUs (AMD EPYC)."]}}